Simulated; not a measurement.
{"formula": "Ta6Cu8Be15", "space_group": "Fm-3m", "property": "Bader charges", "method": {"name": "r²SCAN, with Bader's analysis of the density", "program": "our DFT code", "known_error": "In our tests on over 100 crystals, our DFT code's and VASP's mean charges of an element differed by 0.01 e in the median, and by about 0.3 e at most, in perchlorates, where our DFT code's match a calculation with all the electrons."}, "notes": ["Sites are numbered by element in the order of the structure's list, and are given only where an element's atoms differ by 0.05 e or more.", "A Bader charge is not an oxidation state: in a salt it's usually smaller, and in an alloy it also counts how the atoms share the space.", "Our own script averages the atoms' charges, and gives any maximum of the density on a bond between two like atoms of a non-metal or metalloid to those atoms.", "Electrons between the atoms, as in an electride, count as an atom's unless the density has a maximum there.", "The values leave out spin–orbit coupling."], "caution": "The crystal's structure or ground state is in some doubt; see the notes after the results.", "structure": {"cell": {"a": 10.759}, "sites": [["Ta", "24e", 0.3071, 0, 0], ["Cu", "32f", 0.1227, 0.1227, 0.1227], ["Be", "4a", 0, 0, 0], ["Be", "24d", 0, 0.25, 0.25], ["Be", "32f", 0.3271, 0.3271, 0.3271]], "relaxed_in": "r²SCAN", "starting_structure": "a calculated one from the Materials Project"}, "values": {"mean_charges_e": {"Ta": 0.58, "Cu": -1.91, "Be": 0.79}, "charges_of_unlike_sites_e": {"Be1": 1.43, "Be2": 0.93, "Be3": 0.6}, "mean_basin_volumes_Å3": {"Ta": 16.0, "Cu": 17.7, "Be": 4.9}}, "ground_state": {"method": "r²SCAN", "program": "our DFT code", "energy_above_hull_meV_per_atom": 0, "magnetic_order": "none"}, "notes_on_the_results": {"notes": ["The remaining notes are on the crystal's structure and ground state.", "The ground state's bands, in r²SCAN, touch or overlap only slightly, and that functional can close a real gap."]}, "run_times": {"this_property": ["Our DFT code, r²SCAN single point with Bader charges (29 atoms, 7×7×7 k-mesh): 33 s on 16 vCPUs (AMD EPYC)."]}}